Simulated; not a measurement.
{"formula": "MgZnO2", "space_group": "Pmc2_1", "property": "point defect", "of": {"defect": "O vacancy", "site": ["O", "2a", 0, 0.1638, 0.6163]}, "method": {"name": "DD-RSH-CAM supercell at one k-point, with the atoms relaxed from where r²SCAN left them after a search in PBEsol, and corrected for its size, with r²SCAN's changes of energy in a larger supercell of 160 atoms", "program": "VASP 6.6.1, with our DFT code for the band gap and the permittivities, and pydefect 0.10.1 for the correction", "known_error": "Seven anion vacancies' levels were 0.2 eV from measured ones on average; those tests had no larger supercell and no relaxation in the hybrid."}, "notes": ["An element's sites are numbered in the order in which the structure lists them.", "In our tests on nine oxides of Zn, Cd or main-group metals, DD-RSH-CAM's gap was always wider than the measured one, by 0.7 eV on average. So this gap may be too wide, and levels may lie nearer one edge or both than is given.", "The remaining notes are on the crystal's structure and ground state.", "The gap in r²SCAN is typically 20 to 30% too narrow, by our tests."], "caution": "Some of these results are doubtful; see the notes after them.", "structure": {"cell": {"a": 3.265, "b": 5.614, "c": 5.153}, "sites": [["Mg", "2a", 0, 0.1706, 0], ["Zn", "2b", 0.5, 0.3329, 0.5002], ["O", "2a", 0, 0.1638, 0.6163], ["O", "2b", 0.5, 0.3324, 0.1146]], "relaxed_in": "r²SCAN", "starting_structure": "an ordered model of a disordered alloy, made by putting other elements into a structure from the Materials Project or the Crystallography Open Database and relaxing it with the learned potential PET-OMat"}, "values": {"host_band_gap_eV": 5.74, "stable_charges": [2, 0], "further_charges_may_be_stable": true, "transition_levels": [{"charges": "+2/0", "above_valence_band_eV": 3.74, "below_conduction_band_eV": 2.0}]}, "ground_state": {"method": "r²SCAN", "program": "our DFT code", "energy_above_hull_meV_per_atom": 51, "magnetic_order": "none"}, "notes_on_the_results": {"notes": ["Charges from +2 to 0 were calculated, in a supercell of 64 atoms whose images lie 10.0 Å apart. There, at one mean-value k-point, away from Γ, VASP relaxed 13 defect structures with PBEsol, and then, with r²SCAN, the best at each charge that the defect held. A relaxation stops, often at its first step in the second functional, once it is predicted to gain under 4 meV more in the first or 8 meV in the second, and that gain is counted. One that runs out of steps may have up to 50 meV left. The size correction (after Kumagai and Oba) uses a static permittivity of 6.5 to 7.7 by axis. Each of two sites of O had its own search through the charges. The numbers here are for the site O1, on which the defect costs least in r²SCAN, to within 0.1 eV, in mid-gap.", "VASP then relaxed the perfect cell and three of the defect's structures in DD-RSH-CAM, on the same lattice. The perfect cell's atoms moved by up to 0.01 Å, which gained 0.01 eV, and the defect's structures were given the same moves beforehand. The valence-band top is the perfect cell's highest level, moved by r²SCAN's step from its k-point to the true top. The gap of 5.74 eV is DD-RSH-CAM's by our DFT code on r²SCAN's structure, plus the 0.01 eV by which relaxing widened it at the cell's k-point. DD-RSH-CAM's share of exact exchange falls from 100% at short range to 30% at long range, which is the inverse of the crystal's electronic permittivity, and is half way between at 0.3 Å.", "With r²SCAN, VASP also relaxed the states that are stable or nearly so in a larger supercell, of 160 atoms whose images lie 13.1 Å apart, and corrected them likewise. That changed their energies by −0.04 eV at +2, +0.01 eV at +1 and 0.00 eV at 0. DD-RSH-CAM wasn't run in that cell, and its energies at those charges are given the same changes.", "As the Fermi level rises through the gap, the defect's charge goes from +2 to 0. (+2/0) lies 3.74 eV above the valence-band top and 2.00 eV below the conduction-band bottom. It takes more than one electron at once, but there the charge +1 lies 0.01 eV higher, so near that a negative U isn't shown. No negative state was found to be stable in the gap.", "Counting from the valence-band top, the study from r²SCAN's energies, in HSE06's gap of 3.9 eV, has (+2/0) at 2.28 eV. That puts (+2/0) 1.58 eV below HSE06's conduction-band bottom.", "At a charge of +2, its 2 nearest Mg (at first 1.97 Å away) move by 0.5 to 0.8 Å outwards, and its 2 nearest Zn (at first 1.98 Å away) move about 0.45 Å outwards. At a charge of 0, its 2 nearest Mg (at first 1.97 Å away) move about 0.1 Å outwards, and its 2 nearest Zn (at first 1.98 Å away) move about 0.15 Å inwards.", "The defect's own relaxation in DD-RSH-CAM gained 0.02 eV at +2, 0.03 eV at +1 and 0.07 eV at 0.", "The following capture's numbers are only for information, and aren't settled, since one of its two states isn't counted as stable. At a charge of 0 the defect can capture a hole from the valence-band top, which frees 3.74 eV. The atoms then move, by 4.2 amu^½ Å in mass-weighted distance, and give 1.26 eV to phonons, so the emission peaks at 2.48 eV. Of that relaxation, 0.35 eV is the correction for the cell's size, mostly for the ions' polarisation beyond it. The motion and its forces are only those within the cell. By the forces that set off that motion, the phonons' mean energy is 47 meV, and so the Huang–Rhys factor is 27. That makes the band 0.57 eV wide at half its height in the cold, and 0.67 eV at 300 K. The two states' parabolas cross 1.2 eV up, which is the classical barrier to capture without light. Any error in DD-RSH-CAM's gap passes into these energies. This capture is at the level (+1/0), 3.74 eV above the valence-band top and 2.00 eV below the conduction-band bottom. That isn't among the levels above, since the state at a charge of +1 misses being stable by 0.01 eV where it comes nearest. In that state, with one unpaired electron and 59% of the atoms' spin on two Zn and four O, its 2 nearest Mg (at first 1.97 Å away) move by 0.2 to 0.6 Å outwards, and its 2 nearest Zn (at first 1.98 Å away) move about 0.1 Å outwards.", "No run was made at a negative charge, since the search stops where PBEsol shows no level of the defect's own for more electrons, so such a state isn't ruled out.", "The levels on the other site are only for information, and are from r²SCAN's energies in the first supercell, counted from HSE06's valence-band top. On O2 it costs 0.51 eV more in mid-gap, and has (+2/+1) at 1.92 eV; (+1/0) at 2.08 eV. Another site is within 0.1 eV of the cheapest somewhere in the gap, and its deepest level may differ from the reported site's by over 0.25 eV, so the real crystal may have both sites' levels.", "Another form of this crystal is 1 meV per atom lower, so this one may be unstable to a distortion that this supercell can't hold."]}, "run_times": {"this_property": ["Our DFT code, r²SCAN DFPT permittivity and Born charges with their ground state (8 atoms, 160 k-points, further k-points of its own for the field's response): 12 s on 16 vCPUs (AMD EPYC).", "Our DFT code, RPA@r²SCAN dielectric matrix at one q-point with its ground state (8 atoms, 4 k-points, 848 empty bands, 150 eV screening cutoff): 17 s on 4 vCPUs (AMD EPYC).", "Our DFT code, DD-RSH-CAM single point (8 atoms, 108 k-points): 22 s on 16 vCPUs (AMD EPYC).", "Our DFT code, DD-RSH-CAM's screened stand-in single point with band energies (8 atoms, 108 k-points, bands at 4 k-points): 39 s on 16 vCPUs (AMD EPYC).", "Our DFT code, r²SCAN single point (8 atoms, 90 k-points): 12 s on 4 vCPUs (Intel Xeon).", "Our DFT code, HSE06 single point with band energies (8 atoms, 108 k-points, bands at 4 k-points): 38 s on 16 vCPUs (AMD EPYC).", "Our DFT code, r²SCAN single point with band energies (8 atoms, 250 k-points, bands at 4 k-points): 14 s on 4 vCPUs (Intel Xeon).", "Our DFT code, r²SCAN DFPT Γ-point phonons, permittivity and Born charges with their ground state (8 atoms, 160 k-points, further k-points of its own for the field's response): 16 s on 16 vCPUs (AMD EPYC).", "pydefect, finite-size charge corrections, 18 runs: 2 to 3 s each on 4 vCPUs, summing to 40 s.", "Its runs, timed or not, include those on the perfect crystal, and the semilocal search for the defect's structures."]}}